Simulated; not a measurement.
{"formula": "Cs3Ta(O2)4", "space_group": "I-42m", "property": "refractive index and optical absorption", "method": {"name": "r²SCAN by independent particles, moved to HSE06's gap, without excitons, local fields, phonons or spin–orbit coupling", "program": "dft", "known_error": "In our tests on 54 crystals with direct gaps over 1.2 eV, it missed the refractive index measured below the gap by 3% on average, while Abbe numbers were about a quarter too high, and absorption near the edge was often only half the measured."}, "notes": ["The onsets share the error of HSE06's gap. In our tests on 35 oxides of early transition metals to which it gave over 4 eV, HSE06's gap was always wider than the measured one, mostly an edge of absorption, by 1.0 eV on average.", "Coordinates of k are in the reciprocal axes of the conventional cell.", "The remaining notes are on the crystal's structure and ground state.", "In a wide-gap oxide of Ti, V, Nb, Ta, Mo or W, the gap in r²SCAN is typically 0 to 15% below the measured edge of absorption, by our tests."], "structure": {"cell": {"a": 7.435, "c": 8.292}, "sites": [["Cs", "2a", 0, 0, 0], ["Cs", "4d", 0, 0.5, 0.25], ["Ta", "2b", 0, 0, 0.5], ["O", "8i", 0.1294, 0.1294, 0.3227], ["O", "8i", 0.1953, 0.1953, 0.4821]], "relaxed_in": "r²SCAN", "starting_structure": "a calculated one from the Materials Project"}, "values": {"refractive_index_at_long_wavelengths": 1.69, "electronic_permittivity": 2.86, "refractive_index_at_589_nm": 1.71, "refractive_index_at_589_nm_by_polarisation": {"across c": 1.68, "along c": 1.76}, "birefringence_at_long_wavelengths": 0.079, "birefringence_at_589_nm": 0.081, "abbe_number": 56, "onset_of_direct_absorption_at_1_per_μm_eV": 5.63, "onset_above_band_gap_eV": 0.22, "onset_of_direct_absorption_at_10_per_μm_eV": 6.09, "direct_absorption_at_589_nm_per_μm": 0, "efficiency_of_an_ideal_solar_cell_0.5_μm_thick_by_direct_absorption_percent": 0.0}, "ground_state": {"method": "r²SCAN", "program": "dft", "energy_above_hull_meV_per_atom": 102, "magnetic_order": "none"}, "notes_on_the_results": {"notes": ["Every transition is moved up by 1.54 eV, which makes the least direct gap 5.58 eV, as in HSE06. The band gap in HSE06 is 5.42 eV, and without phonons nothing is absorbed between the two.", "The transition across r²SCAN's least direct gap, at a point near k = (0, 0, 0.6), is forbidden or nearly so: its Kane energy 2|p|²/m is under 0.01 eV. The first transition at that point whose mean Kane energy is 1 eV or more lies 2.78 eV higher.", "Some polarisation reaches 1 per μm at 5.62 eV, and at 5.84 eV all of them do, a spread of 0.22 eV. By axis, it is first reached at 5.62 eV across c and 5.84 eV along c.", "Up to 13 eV, the mean ε₂, smoothed, has 6 peaks, of which the lowest in energy and the most prominent are 0.58 at 6.2 eV, 2.1 at 8.3 eV, 4.2 at 10.6 eV and 5.3 at 11.7 eV."]}, "run_times": {"this_property": ["HSE06 single point with band energies (12 atoms, 3×3×3 k-mesh, bands at 5 k-points): 9 s on 16 vCPUs (AMD EPYC 9R05).", "r²SCAN single point with independent-particle optics, 2 runs (12 atoms, 72 k-points): 18 s (1 k-point for the optics, 30 empty bands) and 2.0 min (51 empty bands) on 4 vCPUs.", "Together these used 11 vCPU-minutes."]}}